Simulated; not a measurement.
{"formula": "Cs2Sr2NpO6", "space_group": "C2/m", "property": "orbital make-up of the electronic states", "method": {"name": "r²SCAN+U (U = 1 eV on Np), with Löwdin's projections of the states", "program": "dft", "known_error": "We haven't tested it with a U on an f shell, and without a U another choice of orbitals often changes a share by 10 to 60% of itself, and typically moves a centre by 0.1 eV, or by 0.3 for an early metal's d and 0.7 for a metal's p."}, "notes": ["The DFT code projects the states on free atoms' orbitals, made orthogonal by Löwdin's method, and our own script averages over energy, so counts and shares are approximate.", "A shell's centre is the mean energy of the middle 80% of its filled states, over all its element's atoms, and its marks are the means around their 10% and 90% points. Its count includes its share of the bonds, so a formally empty shell has one too.", "What a shell has below the lowest energy that is counted, as in the 2s bands of N, O and F, is left out, so its count can be short.", "Energies are from the valence-band top, and states are counted down to −12 eV, or −17 for Cs 5p. A shell may have gaps between its marks, so its centre is a mean and needn't be a level. Weight in a distant band can pull a mark far out, and the centre too.", "The U lowers the filled states of the shell that it acts on and raises the empty ones, so these figures depend on its size.", "In reality the 5f states of Np are much changed by spin–orbit coupling and by correlation, which are left out, so their figures are only a rough guide.", "The shares of the highest filled and the lowest empty state are means over any states that are degenerate with them. Those within 0.3 eV can differ, since a flatter band nearby can outweigh that state.", "The rest of the states lies in shells that aren't named, such as most elements' outer s, or in no orbital, as between the atoms. Most metals' empty p shells aren't projected on, so their neighbours' counts and shares take in part of that weight.", "The empty d shell of Sr is projected on for the shares, and not for the counts.", "The empty d shell of Cs isn't projected on, so the other atoms' shares take in part of that weight.", "The d shells of Sr and Np are wide enough to take in part of the neighbours' states, so their weight in the filled states can be too high.", "These states are calculated without spin–orbit coupling, which would split Cs 5p.", "The remaining notes are on the crystal's structure and ground state.", "The ground state's moments on neptunium are the spins alone, without the orbital moments that spin–orbit coupling brings. The real moments on neptunium, and their order, may be quite different, or they may vanish.", "With spin–orbit coupling a gap in r²SCAN+U is usually too narrow, so it needn't be nearer the real one than the gap without.", "r²SCAN+U can choose the wrong magnetic order, or give one to a crystal that really has none."], "caution": "The crystal's structure or ground state is in some doubt; see the notes after the results.", "structure": {"cell": {"a": 6.348, "b": 10.736, "c": 7.222, "beta": 106.92}, "sites": [["Cs", "4g", 0, 0.1707, 0], ["Sr", "4h", 0, 0.3363, 0.5], ["Np", "2c", 0, 0, 0.5], ["O", "4i", 0.2198, 0, 0.3341], ["O", "8j", 0.1915, 0.1434, 0.6601]], "relaxed_in": "r²SCAN+U (U = 1 eV on Np)", "starting_structure": "a calculated one from the Alexandria database"}, "values": {"filled_shells": {"Cs 5p": {"electrons_per_atom": 5.9, "centre_eV": -7.72, "lower_mark_eV": -8.6, "upper_mark_eV": -7.0}, "Np 6d": {"electrons_per_atom": 1.7, "centre_eV": -2.55, "lower_mark_eV": -3.1, "upper_mark_eV": -2.1}, "Np 5f": {"electrons_per_atom": 3.5, "centre_eV": -1.03, "lower_mark_eV": -1.9, "upper_mark_eV": 0.0}, "O 2p": {"electrons_per_atom": 4.9, "centre_eV": -1.5, "lower_mark_eV": -2.7, "upper_mark_eV": -0.4}}, "shares_within_0.3_eV_of_the_valence_band_top_percent": {"O 2p": 47, "Np 5f": 46, "Sr 4d": 2, "the rest": 6}, "shares_within_0.3_eV_of_the_conduction_band_bottom_percent": {"Np 5f": 82, "O 2p": 12, "Sr 4d": 2, "the rest": 4}, "shares_of_the_highest_filled_state_percent": {"Np 5f": 86, "O 2p": 12, "the rest": 2}, "shares_of_the_lowest_empty_state_percent": {"Np 5f": 82, "O 2p": 8, "Sr 4d": 5, "the rest": 5}, "other_spins_edge_below_the_valence_band_top_eV": 0.14, "other_spins_edge_above_the_conduction_band_bottom_eV": 0.15, "top_and_bottom_have_opposite_spins": false}, "ground_state": {"method": "r²SCAN+U", "program": "dft", "energy_above_hull_meV_per_atom": 22, "magnetic_order": "ferromagnetic", "kind_of_order_is_decided_in_this_method": false}, "notes_on_the_results": {"notes": ["The highest energy at which Cs 5p holds most of the states is −6.95 eV, and the next band begins 3.90 eV above that.", "The remaining notes are on the crystal's structure and ground state.", "The magnetic order is undecided, since the lowest states are too close to rank with confidence.", "The electrons with a U may settle in several states, and this is the lowest that a search found in this cell."]}, "run_times": {"this_property": ["r²SCAN+U single point with density of states, 2 runs (11 atoms, 100 k-points, 968-point k-mesh for the density of states, spin-polarised): 74 to 77 s each on 16 vCPUs (Intel Xeon).", "Of these, the runs added for the analysis of the shells (methods run: r²SCAN+U) used 20 vCPU-minutes.", "Of these, the runs added for the analysis of the band edges (methods run: r²SCAN+U) used 21 vCPU-minutes.", "A calculation may also rest on runs that weren't added for it."]}}